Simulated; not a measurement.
{"formula": "Y6InSe3", "space_group": "P2_1/m", "property": "magnetic ground state among collinear orders", "method": {"name": "r²SCAN+rVV10", "program": "dft", "known_error": "On metals with no moment on V to Ni or in an f shell in our tests, it told rightly whether a magnet has a net moment or is an antiferromagnet in 4 of 7, gave moments to 7 of 18 that have no magnetic order, and made weak magnets' moments several times too large. Its competing phases and elements may have used any of our builds. Put on one zero, their energies agreed within 0.13 meV per atom in nine of ten, but about one magnetic run in fifty ended in another state."}, "notes": ["The moments are spins alone, and a site's is that within a sphere whose radius is about 0.4 of its atom's shortest bond.", "A label such as Y1 counts that element's sites, in the structure's order.", "r²SCAN+rVV10 can give a metal moments that are too large, or that the real one lacks, and can choose the wrong order."], "caution": "Some of these results are doubtful; see the notes after them.", "values": {"magnetic_order": "antiferromagnetic", "kind_of_order_is_decided_in_this_method": true, "net_moment_μB_per_formula_unit": 0.0, "site_moments_μB": {"Y1": [0.06, -0.06], "Y3": [0.2, -0.2], "Y4": [0.11, -0.11], "Y5": [0.22, -0.22], "Y6": [0.16, -0.16], "In": [0.06, -0.06]}, "list_of_orders": [{"order": "the ground state's order (spins opposed in none of the Y5–Y6 pairs at 5.64 Å, none of the Y3–Y5 pairs at 5.86 Å, all of the Y5–Y6 pairs at 6.46 Å and all at 6.51 Å)", "energy_meV_per_magnetic_atom": -4.4}, {"order": "spins opposed in none of the Y5–Y6 pairs at 5.64 Å, none of the Y3–Y5 pairs at 5.86 Å, none of the Y5–Y6 pairs at 6.46 Å and all at 6.51 Å (0.2 μB on only 2/3 of the Y)", "energy_meV_per_magnetic_atom": -4.2}, {"order": "spins opposed in none of the Y5–Y6 pairs at 5.64 Å, none of the Y3–Y5 pairs at 5.86 Å, all of the Y5–Y6 pairs at 6.46 Å and none at 6.51 Å", "energy_meV_per_magnetic_atom": -3.8}, {"order": "parallel spins (0.2 μB on only 1/3 of the Y)", "energy_meV_per_magnetic_atom": 0}]}, "structure": {"cell": {"a": 11.841, "b": 3.948, "c": 12.053, "beta": 107.47}, "sites": [["Y", "2e", 0.0016, 0.25, 0.3582], ["Y", "2e", 0.1171, 0.25, 0.9261], ["Y", "2e", 0.3678, 0.25, 0.5289], ["Y", "2e", 0.5808, 0.25, 0.9056], ["Y", "2e", 0.7018, 0.25, 0.2505], ["Y", "2e", 0.7753, 0.25, 0.737], ["In", "2e", 0.4487, 0.25, 0.3039], ["Se", "2e", 0.0619, 0.25, 0.1452], ["Se", "2e", 0.352, 0.25, 0.9231], ["Se", "2e", 0.8317, 0.25, 0.507]], "relaxed_in": "r²SCAN+rVV10", "starting_structure": "a calculated one from the Alexandria database"}, "ground_state": {"method": "r²SCAN+rVV10", "program": "dft", "energy_above_hull_meV_per_atom": 82}, "notes_on_the_results": {"notes": ["By their coarse meshes of k-points, the list's energies can be several meV off.", "Spins are parallel out to 6.16 Å, and opposed in all of the Y5–Y6 pairs at 6.46 Å and in all at 6.50 Å.", "This is the lowest state found from 11 collinear starts. The list's distances and energies, per magnetic atom, are from rougher runs with fewer k-points, on the structure relaxed from parallel spins. With the two compared states relaxed and with the full k-points, this state lies 5.9 meV per magnetic atom below parallel spins. The list leaves out further states, from −0.6 up. The atoms that count as magnetic here are half of the Y."]}}